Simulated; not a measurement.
{"formula": "CuGa2AsS2", "space_group": "I-4m2", "property": "Seebeck coefficient against doping and temperature", "of": {"carriers": "electrons"}, "method": {"name": "Boltzmann equation at a constant relaxation time, on r²SCAN's bands with spin–orbit coupling", "program": "The DFT code and BoltzTraP2 26.3.1", "known_error": "In our tests on 18 doped crystals with gaps under 1 eV in r²SCAN, it missed 76 measured coefficients by 24 μV/K in the median, and nine in ten by under 100. Our checks add no k-points between the lines that a note describes, so a value can occasionally be off by several times what they show, above all where many bands cross near an edge, as in a supercell."}, "notes": ["The undoped values hang on the gap, and the coefficient above all on the assumption that electrons and holes have the same relaxation time. At 300 K they hold only for a perfect crystal, since a real one's defects can outnumber so few carriers.", "Each mass is that of one parabolic band with as many electrons and the same conductivity or Seebeck coefficient. Those are of the electrons alone, and count the undoped crystal's own among them.", "The values without an axis are for grains of all orientations side by side.", "While one sign of carrier conducts, the coefficient depends on how the relaxation time changes with energy, and not on its length. The second set of values has scattering in proportion to the density of states, which in doped crystals missed measurements by more, nearly always falling short, and sometimes had the wrong sign.", "Doping only moves the Fermi level in the static crystal's bands, which is crude at 10²¹ per cm³. Phonon drag and polarons are left out, and whether the crystal can be so doped or so heated isn't calculated.", "The remaining notes are on the crystal's structure and ground state.", "r²SCAN puts Cu's and Ag's filled d levels too high, so such a compound's gap is typically 0.6 to 1.1 eV too narrow, and can close."], "caution": "Some of these results are doubtful; see the notes after them.", "structure": {"cell": {"a": 3.841, "c": 16.24}, "sites": [["Cu", "2a", 0, 0, 0], ["Ga", "4e", 0, 0, 0.3393], ["As", "2c", 0, 0.5, 0.25], ["S", "4f", 0, 0.5, 0.5782]], "relaxed_in": "r²SCAN", "starting_structure": "a calculated one, made by putting other elements into a structure from the Materials Project or the Crystallography Open Database and relaxing it with the learned potential PET-OMat"}, "values": {"net_doping_per_cm3": [1e+18, 1e+19, 1e+20, 1e+21], "seebeck_coefficient_microvolt_per_K": {"300 K": [-226, -84, -29, null], "600 K": [-276, -154, -63, null], "900 K": [-157, -188, -106, null]}, "seebeck_coefficient_with_scattering_by_density_of_states_microvolt_per_K": {"300 K": [-167, -36, -3, null], "600 K": [-238, -85, -6, null], "900 K": [-189, -123, -14, null]}, "seebeck_coefficient_by_axis_microvolt_per_K": {"a": {"300 K": [-226, -84, -30, null], "600 K": [-276, -155, -65, null], "900 K": [-155, -190, -109, null]}, "c": {"300 K": [-226, -83, -27, null], "600 K": [-276, -152, -57, null], "900 K": [-162, -185, -96, null]}}, "conductivity_over_relaxation_time_1e18_per_ohm_m_s": {"300 K": [0.2, 1.6, 9.6, null], "600 K": [0.21, 1.5, 9.4, null], "900 K": [0.7, 1.5, 9.0, null]}, "conductivity_over_relaxation_time_by_axis_1e18_per_ohm_m_s": {"a": {"300 K": [0.22, 1.8, 11, null], "600 K": [0.23, 1.6, 10, null], "900 K": [0.76, 1.6, 9.9, null]}, "c": {"300 K": [0.17, 1.4, 7.7, null], "600 K": [0.18, 1.2, 7.4, null], "900 K": [0.58, 1.2, 7.0, null]}}, "undoped_seebeck_coefficient_microvolt_per_K": {"300 K": -431, "600 K": -205, "900 K": -138}, "undoped_seebeck_coefficient_with_scattering_by_density_of_states_microvolt_per_K": {"300 K": -645, "600 K": -307, "900 K": -197}, "undoped_seebeck_coefficient_by_axis_microvolt_per_K": {"a": {"300 K": -424, "600 K": -203, "900 K": -136}, "c": {"300 K": -450, "600 K": -210, "900 K": -145}}, "undoped_conductivity_over_relaxation_time_1e18_per_ohm_m_s": {"300 K": 0.00079, "600 K": 0.1, "900 K": 0.65}, "undoped_conductivity_over_relaxation_time_by_axis_1e18_per_ohm_m_s": {"a": {"300 K": 0.00086, "600 K": 0.11, "900 K": 0.7}, "c": {"300 K": 0.00066, "600 K": 0.086, "900 K": 0.53}}, "undoped_carriers_of_each_sign_per_cm3": {"300 K": 3100000000000000.0, "600 K": 5.1e+17, "900 K": 3.9e+18}, "fermi_level_above_the_conduction_band_bottom_eV": {"300 K": [0.01, 0.12, 0.39, null], "600 K": [-0.05, 0.09, 0.38, null], "900 K": [-0.03, 0.05, 0.35, null]}, "conductivity_mass_in_electron_masses": {"300 K": [0.14, 0.17, 0.29, null], "600 K": [0.17, 0.19, 0.3, null], "900 K": [0.21, 0.22, 0.31, null]}, "seebeck_mass_in_electron_masses": {"300 K": [0.12, 0.14, 0.21, null], "600 K": [0.14, 0.15, 0.23, null], "900 K": [0.16, 0.17, 0.28, null]}, "highest_power_factor_over_relaxation_time_1e10_W_per_m_K2_s": {"300 K": 1.3, "600 K": 5.8, "900 K": 18}, "doping_at_that_power_factor_per_cm3": {"300 K": 4e+18, "600 K": 2e+20, "900 K": 2e+20}, "seebeck_coefficient_at_that_power_factor_microvolt_per_K": {"300 K": -132, "600 K": -62, "900 K": -104}, "with_a_coefficient_of_at_least_100_microvolt_per_K": {"highest_power_factor_over_relaxation_time_1e10_W_per_m_K2_s": {"600 K": 3.6}, "doping_at_that_power_factor_per_cm3": {"600 K": 2e+19}, "seebeck_coefficient_at_that_power_factor_microvolt_per_K": {"600 K": -120}}, "gap_of_these_bands_eV": 0.4}, "ground_state": {"method": "r²SCAN", "program": "dft", "energy_above_hull_meV_per_atom": 39, "magnetic_order": "none"}, "notes_on_the_results": {"notes": ["The undoped crystal's own electrons and holes change the coefficient by 10 μV/K or more up to 10¹⁸ per cm³ at 600 K and up to 10¹⁹ at 900 K, and the second set's often at heavier doping and lower temperature too. Those values hang on the gap, and on giving electrons and holes the same relaxation time. r²SCAN usually makes a gap too narrow. HSE06 gives these bands a gap of 1.14 eV.", "The bands have a gap of 0.40 eV, against a gap of 0.40 eV without spin–orbit coupling.", "Within 0.3 eV of their bottom, the conduction bands have minima at Γ (one valley).", "The sums count the calculated bands' states within 1.2 eV of the band edges, with BoltzTraP2's limit on the Fermi function's argument (fd._FD_XMAX) set to 60. For the second set, our script finds the mean squared velocity at each energy in bins of 0.005 meV, on up to eight randomly shifted k-meshes.", "BoltzTraP2 interpolated the bands from 468 k-points that symmetry leaves distinct, and misses further points near the edges by about 1 meV. The crystal's lattice planes lie up to 8.1 Å apart, so each k-point near a band edge was put on a line of 16 across the zone, at right angles to those planes. As a check, the sums were repeated with lines of half as many, and with a Fourier series that is smoother from one line to the next, each time with other random shifts. That changes the given tables of Seebeck coefficients and conductivities by 1% or less, with a coefficient's size taken as at least 86 μV/K and at most 500.", "A null Seebeck coefficient at one doping is where the Fermi level would lie over 0.5 eV beyond the gap, which wasn't calculated.", "The highest power factor is sought among the dopings of 10¹⁷ to 10²¹ per cm³ that give the coefficient the carriers' own sign, and leave the Fermi level within 0.5 eV of the gap. At 600 and 900 K it is still rising at one of those limits. At 600 K its coefficient is under 100 μV/K in size, so the carriers' own conduction of heat would leave a poor thermoelectric."]}, "run_times": {"this_property": ["r²SCAN+SOC single point with band energies, 3 runs (6 atoms, 144 k-points): from 13 s (bands at 48 k-points) to 17 s (bands at 90 k-points) on 16 vCPUs (AMD EPYC), summing to 44 s.", "r²SCAN+SOC single point with band energies, 3 runs (6 atoms, 144 k-points): from 19 s (bands at 7 k-points) to 88 s (bands at 140 k-points) on 4 vCPUs, summing to 2.7 min.", "BoltzTraP2, band interpolation and Boltzmann transport, 3 runs (6 atoms, 8 bands): from 18 s (468 irreducible k-points) to 32 s (364 irreducible k-points) on 4 vCPUs (AMD EPYC), summing to 80 s.", "BoltzTraP2, band interpolation and search for valleys (6 atoms, 8 bands, 194 irreducible k-points): 17 s on 4 vCPUs (AMD EPYC).", "Together these used 29 vCPU-minutes."]}}